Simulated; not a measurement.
{"formula": "Zr2AlSi2", "space_group": "Immm", "property": "electric field gradients and quadrupole couplings", "method": {"name": "r²SCAN", "program": "dft", "known_error": "In our tests on 74 crystals, 83 quadrupole couplings of various elements lay typically 10% from the measured ones, and within 25% four times in five, though small ones can be far off."}, "notes": ["The gradients are for atoms at rest. Vzz is the tensor's principal value of largest size. A coupling is the size of eQVzz/h, for the isotope's tabulated quadrupole moment Q (Stone, IAEA, INDC(NDS)-0833, 2021)."], "caution": "Some of these results are doubtful; see the notes after them.", "structure": {"cell": {"a": 3.873, "b": 5.6, "c": 7.916}, "sites": [["Zr", "4i", 0, 0, 0.2909], ["Al", "2b", 0, 0.5, 0.5], ["Si", "4g", 0, 0.2872, 0]], "relaxed_in": "r²SCAN", "starting_structure": "a calculated one, made by putting other elements into a structure from the Materials Project or the Crystallography Open Database and relaxing it with the learned potential PET-OMat"}, "values": {"sites": {"Zr": {"Vzz_1e21_V_per_m2": -3.54, "asymmetry": 0.6, "isotope": "91Zr", "quadrupole_coupling_size_MHz": 15.1, "highest_NQR_line_MHz": 4.26}, "Al": {"Vzz_1e21_V_per_m2": 1.66, "asymmetry": 0.76, "Vzz_axis": "along b", "isotope": "27Al", "quadrupole_coupling_size_MHz": 5.88, "highest_NQR_line_MHz": 1.62}, "Si": {"Vzz_1e21_V_per_m2": 2.59, "asymmetry": 0.93}}}, "ground_state": {"method": "r²SCAN", "program": "dft", "energy_above_hull_meV_per_atom": 4, "magnetic_order": "none"}, "notes_on_the_results": {"notes": ["By Löwdin's projections, Al's p orbital along the axis of Vzz holds 0.69 electrons, and the two across it 0.82 each on average. These counts move charge from anions to cations, so they compare only between sites with like neighbours, and to about 0.03 electron. In our tests an imbalance of under 0.2 electron followed the gradient poorly.", "At Zr and Si, a coarser mesh of k-points may change the gradient by up to a quarter, or by 0.04 × 10²¹ V/m² where it is small.", "Where the asymmetry is near 1, Vzz's sign and axis say little."]}, "run_times": {"this_property": ["r²SCAN single point with electric field gradients (5 atoms, 4,608 k-points): 9 s on 16 vCPUs (AMD EPYC).", "r²SCAN single point with electric field gradients (5 atoms, 2,304 k-points): 16 s on 4 vCPUs (AMD EPYC).", "r²SCAN single point (5 atoms, 1,215 k-points): 11 s on 4 vCPUs (AMD EPYC).", "Together these used 4.2 vCPU-minutes."]}}